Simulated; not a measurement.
{"formula": "Ag2Te2S", "space_group": "C2/m", "property": "phonon spectrum", "method": {"name": "harmonic phonons by finite displacements in r²SCAN+rVV10", "program": "The DFT code for the forces and phonopy 4.13 for the interpolation, with our own scripts for the force constants and sums", "known_error": "In our tests on crystals that r²SCAN makes metals without moments, the entropy at 298 K was typically 2% from the measured one and at worst 13% too low (13 crystals), the highest optical frequency at Γ, without any longitudinal shift, typically 4% and at worst 14% (14), and the zone's boundary wasn't tested."}, "notes": ["The force constants are from frozen waves at 6 distinct wavevectors, on a superlattice that is at least 8 Å across. The softest waves were calculated again with more k-points.", "The electrons are smeared by 0.15 eV, which weakens any anomaly that comes from the Fermi surface.", "The sums over the modes are given whether or not the crystal survives to each temperature, and leave out anharmonicity, thermal expansion and the electrons' part.", "The k-points can move a metal's low modes far: in our tests a denser mesh raised one by half in one metal, and made a large imaginary one real in another.", "An instability that the Fermi surface causes between the calculated wavevectors could be missed, as could a weak one to a uniform strain.", "The Debye temperature is that of a Debye spectrum with the same mean frequency, and can lie far from the usual one, which rests on the sound waves.", "Wavevectors q are in the reciprocal axes of the conventional cell.", "The values leave out spin–orbit coupling."], "caution": "Some of these results are doubtful; see the notes after them.", "structure": {"cell": {"a": 17.486, "b": 4.257, "c": 7.186, "beta": 90.81}, "sites": [["Ag", "4i", 0.0667, 0, 0.1145], ["Ag", "4i", 0.3352, 0, 0.3199], ["Te", "4i", 0.0525, 0, 0.6458], ["Te", "4i", 0.2753, 0, 0.6987], ["S", "4i", 0.3653, 0, 0.9591]], "relaxed_in": "r²SCAN+rVV10", "starting_structure": "a calculated one from the Alexandria database"}, "values": {"has_imaginary_modes": null, "highest_frequency_cm-1": 311, "optical_frequencies_at_gamma_cm-1": [26, 30, 31, 33, 36, 53, 57, 69, 70, 78, 80, 91, 96, 99, 113, 116, 121, 127, 139, 143, 171, 186, 195, 230, 231, 303, 308], "frequencies_at_zone_boundary_cm-1": {"q = (1, 0, 1/2)": [4, 16, 17, 26, 27, 27, 30, 33, 51, 54, 68, 69, 77, 79, 86, 92, 99, 113, 114, 124, 125, 138, 142, 170, 190, 193, 228, 232, 298, 310], "q = (1, 0, 0)": [9, 25, 26, 28, 29, 31, 31, 49, 52, 57, 60, 65, 76, 77, 87, 91, 97, 111, 118, 123, 126, 141, 143, 172, 188, 196, 227, 232, 303, 308], "q = (0, 0, 1/2)": [16, 22, 22, 26, 28, 34, 40, 42, 43, 53, 67, 68, 74, 78, 83, 94, 97, 107, 114, 122, 126, 139, 142, 171, 186, 190, 226, 234, 300, 311], "q = (1/2, 1/2, 1/2)": [22, 25, 25, 32, 37, 40, 42, 54, 58, 59, 66, 72, 94, 98, 99, 99, 102, 116, 120, 122, 124, 134, 137, 170, 205, 206, 251, 252, 300, 302], "q = (1/2, 1/2, 0)": [23, 28, 30, 34, 37, 38, 47, 48, 57, 59, 71, 75, 94, 94, 99, 104, 106, 116, 116, 125, 126, 136, 137, 170, 206, 207, 252, 252, 302, 302]}, "dispersion_cm-1": {"(ζ, 0, 0)": {"ζ = 0": [0, 0, 0, 26, 30, 31, 33, 36, 53, 57, 69, 70, 78, 80, 91, 96, 99, 113, 116, 121, 127, 139, 143, 171, 186, 195, 230, 231, 303, 308], "ζ = 1/2*": [7, 16, 23, 28, 30, 31, 32, 37, 51, 56, 67, 70, 78, 78, 87, 92, 99, 112, 117, 122, 126, 140, 143, 171, 187, 195, 228, 232, 303, 308], "ζ = 1": [9, 25, 26, 28, 29, 31, 31, 49, 52, 57, 60, 65, 76, 77, 87, 91, 97, 111, 118, 123, 126, 141, 143, 172, 188, 196, 227, 232, 303, 308]}, "(0, ζ, 0)": {"ζ = 0": [0, 0, 0, 26, 30, 31, 33, 36, 53, 57, 69, 70, 78, 80, 91, 96, 99, 113, 116, 121, 127, 139, 143, 171, 186, 195, 230, 231, 303, 308], "ζ = 1/2*": [23, 26, 33, 33, 33, 40, 47, 48, 58, 58, 72, 74, 93, 94, 101, 103, 106, 116, 116, 124, 126, 136, 137, 170, 206, 207, 252, 252, 302, 302], "ζ = 1": [9, 25, 26, 28, 29, 31, 31, 49, 52, 57, 60, 65, 76, 77, 87, 91, 97, 111, 118, 123, 126, 141, 143, 172, 188, 196, 227, 232, 303, 308]}, "(0, 0, ζ)": {"ζ = 0": [0, 0, 0, 26, 30, 31, 33, 36, 53, 57, 69, 70, 78, 80, 91, 96, 99, 113, 116, 121, 127, 139, 143, 171, 186, 195, 230, 231, 303, 308], "ζ = 1/4*": [12, 17, 22, 26, 28, 34, 37, 38, 45, 55, 62, 68, 79, 79, 89, 95, 98, 110, 115, 121, 127, 139, 143, 171, 185, 194, 228, 233, 301, 310], "ζ = 1/2": [16, 22, 22, 26, 28, 34, 40, 42, 43, 53, 67, 68, 74, 78, 83, 94, 97, 107, 114, 122, 126, 139, 142, 171, 186, 190, 226, 234, 300, 311]}}, "density_of_states": {"bin_width_cm-1": 20, "percent_of_modes": [4, 16, 12, 10, 11, 9, 12, 2, 3, 4, 3, 3, 4, 0, 1, 6]}, "mean_frequency_cm-1": 112, "mean_frequency_by_element_cm-1": {"Ag": 78, "Te": 94, "S": 217}, "debye_temperature_of_the_mean_frequency_K": 216, "widest_gap_cm-1": 46, "branch_groups": [{"branches": 23, "range_cm-1": [0, 143], "kinetic_energy_percent": {"Ag": 50, "Te": 46}}, {"branches": 1, "range_cm-1": [169, 172], "kinetic_energy_percent": {"Te": 98}}, {"branches": 2, "range_cm-1": [185, 207], "kinetic_energy_percent": {"S": 84, "Ag": 14}}, {"branches": 2, "range_cm-1": [226, 252], "kinetic_energy_percent": {"S": 87, "Ag": 13}}, {"branches": 2, "range_cm-1": [298, 311], "kinetic_energy_percent": {"S": 81, "Te": 19}}], "zero_point_energy_meV_per_atom": 20.9, "vibrational_free_energy_meV_per_atom": {"50 K": 18, "100 K": 9, "200 K": -24, "298 K": -68, "600 K": -247, "1000 K": -545}, "vibrational_entropy_J_per_K_mol_atoms": {"50 K": 11.9, "100 K": 23.4, "200 K": 38.3, "298 K": 47.8, "600 K": 64.9, "1000 K": 77.6}, "isochoric_heat_capacity_J_per_K_mol_atoms": {"50 K": 13.4, "100 K": 19.5, "200 K": 23.1, "298 K": 24.1, "600 K": 24.7, "1000 K": 24.9}, "isochoric_specific_heat_at_298_K_J_per_g_K": 0.239, "mean_on_site_force_constant_N_per_m": {"Ag": 55, "Te": 91, "S": 101}, "rms_displacement_along_one_axis_at_298_K_Å": null, "rms_displacement_along_one_axis_at_0_K_Å": null, "rms_displacement_by_axis_at_298_K_Å": null}, "ground_state": {"method": "r²SCAN+rVV10", "program": "dft", "energy_above_hull_meV_per_atom": 72, "magnetic_order": "none"}, "notes_on_the_results": {"notes": ["No mode is imaginary at the wavevectors that were calculated. Between them the interpolation dips to 8i cm⁻¹ in a few modes, which is probably its own error. Calculated directly at q = (1/6, 1/6, 0), where it gave 7i, the lowest mode is 14 cm⁻¹. The interpolation dips at q = (7/8, 1/8, 3/8) too, where there is no direct result.", "The mode of 4 cm⁻¹ at q = (1, 0, 1/2) is within the calculation's noise of zero, and so might be imaginary.", "The zone's boundary is listed only where a wave doubles the cell. The softest mode there has 61% of its kinetic energy on Ag and 36% on Te. Ag moves furthest.", "The displacements are unsettled and may be far off, and the sums at 50 to 200 K are less sure than the rest, since they rest on the longest waves, which the interpolation makes too soft.", "The dispersion's lines are in the reciprocal axes of the conventional cell, and run from Γ up to the wave that doubles the primitive cell. A point with * is interpolated, which is least sure for the lowest branches, and can make a real mode imaginary. On a superlattice under 10 Å across, a low mode with * can be off by half or more, as one was in our test of HfVGe. Here the interpolation may well make the lowest modes too soft."]}, "run_times": {"this_property": ["r²SCAN+rVV10 single point, 130 runs: from 20 s (10 atoms, 256 k-points) to 6.3 min (60 atoms, 50 k-points) on 16 vCPUs (AMD EPYC), summing to 3.7 h.", "phonopy, phonon spectrum and thermal properties from given force constants (10 atoms): 1 s on 4 vCPUs (Intel Xeon).", "phonopy, phonon density of states from given force constants (10 atoms): 1 s on 4 vCPUs (Intel Xeon).", "phonopy, phonon dispersion from given force constants (10 atoms): 1 s on 4 vCPUs (Intel Xeon).", "Together these used 59 vCPU-hours."]}}